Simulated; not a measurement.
{"material": "P4/mmm CuAu(001) on Fm-3m VN(100)", "family": "joints between two conductors", "design": {"substrate": "VN", "film": "CuAu", "fit": 1}, "method": "One abrupt interface between two stoichiometric slabs in vacuum, at 0 K, with the film strained to the substrate. Indices are on the axes of each space group's standard setting. Each crystal was relaxed beforehand in r²SCAN+rVV10 in VASP. The learned potential PET-MAD ranked its faces and endings, and with D3 chose the arrangement, and but for magnetic metals and some other magnets set the film's thinning and inner displacements and each slab's far face, which DFT holds as they are. r²SCAN+rVV10 in our DFT code (PAW, 480 eV, dipole correction) relaxed up to 6 Å on each side of the interface, and the same atoms of each slab alone, for up to three pairs of endings. The values are those of the pair with the highest work of separation less the cost of its two cuts, which is the potential's less what the bare slabs gain in DFT.", "check_against_measurements": {"summary": "The works were compared with published values for 30 pairs. The 6 pairs of solid elements, whose values rest on estimated surface energies, were 0.27 J/m² off (root mean square), but the 24 of a metal on a carbide, nitride or boride, mostly measured as liquid drops and then raised by 28% (the median by which the solid metals' calculated surface energies exceed their liquids' measured surface tensions), were 1.3 J/m² too high on average, and their differences hardly beat predicting none (1.15 against 1.26 J/m²). The work functions of 41 faces, nearly all of elements, were 0.31 eV off, and 0.11 eV too low on average. Works between other compounds, and the distance, are unchecked. About a fifth of the library was added after this comparison: most of its magnets, ordered alloys and semimetals, every crystal of over 24 atoms, and those with Pr, Nd or a noble gas.", "properties": {"work of separation": {"bar": "missed, with an error in a change of 1.18 J/m², against a bar of 0.45 and 1.44 for predicting no change", "least_change_taken_as_resolved": "1.45 J/m²"}, "contact potential": {"bar": "missed, with an error in a change of 0.41 eV, against a bar of 0.30 and 0.82 for predicting no change", "least_change_taken_as_resolved": "0.45 eV"}}}, "warnings": ["VN is taken to have no magnetic order, and so has no spin here, whether or not r²SCAN would give it a moment.", "Nothing tests how far the two crystals would react in time, or whether this interface could be grown. Other faces, endings or oxygen contents can give very different values."], "caution": "Some of these results are doubtful; see the notes after them.", "substrate": {"formula": "VN", "space_group": "Fm-3m", "face": "(100)", "cells_in_the_ending": 1, "outer_planes_before_relaxing": "VN, VN at 2.0 Å", "on_the_relaxed_bare_face": "each element's outermost atom lies at a depth of 0.0 Å for N and 0.3 Å for V", "bare_work_function_eV": 3.79}, "film": {"formula": "CuAu", "space_group": "P4/mmm", "face": "(001)", "cells_in_the_ending": 1, "outer_planes_before_relaxing": "Cu, Au at 1.7 Å", "on_the_relaxed_bare_face": "each element's outermost atom lies at a depth of 0.0 Å for Cu and 1.6 Å for Au", "note": "The lattice lengths are the unstrained crystal's, and the bare levels the strained film's.", "bare_work_function_eV": 4.35}, "fit": "1 cell of CuAu(001) on 1 of VN(100), with [010] along [011], in 8.4 Å² and 20 atoms; the film is strained by +0.0% and +0.0% in the plane and +0.1% along its normal", "values": {"work_of_separation_J_per_m2": 2.64, "shortest_distance_across_A": 1.93, "contact_potential_eV": 0.57}, "standard_errors": {}, "definitions": {"work_of_separation_J_per_m2": "The energy to part the interface into two relaxed slabs, with the film still strained.", "shortest_distance_across_A": "The shortest distance between an atom of the substrate and one of the film.", "contact_potential_eV": "The film's work function less the substrate's, on the bare faces that join."}, "search": ["the learned potential PET-MAD, with D3's dispersion, relaxed 32 placings of 2 pairs of endings, and has a work of separation of 3.10 J/m² for this one", "VN ends, before relaxing and in one cell of its face, in VN, VN at 2.0 Å", "CuAu ends, before relaxing and in one cell of its face, in Cu, Au at 1.7 Å"], "other_endings": [], "bonding": "shortest distance across 1.93 Å (Cu–N, the film's atom first); contacts within 1.17 times their covalent radii and 0.7 Å of both atoms' shortest: Cu–N 11.9 per nm² at 1.93 Å", "structure": {"cell_A": [[2.899, 0.0, 0.0], [0.0, 2.899, 0.0], [0.0, 0.0, 38.4]], "symbols": "V N V N V N V N V N V N Au Cu Au Cu Au Cu Au Cu", "substrate_atoms": 12, "positions_from_the_learned_potential_A": [[1.45, 1.45, 7.36], [0.0, 0.0, 7.11], [0.0, 2.9, 9.16], [1.45, 1.45, 9.27], [1.45, 1.45, 11.31], [0.0, 0.0, 11.31], [0.02, 2.59, 13.23], [1.46, 1.2, 13.37], [1.46, 1.24, 15.5], [0.01, 2.68, 15.35], [0.01, 2.63, 17.33], [1.46, 1.18, 17.52], [0.01, 2.63, 31.29], [1.46, 1.18, 29.64], [0.01, 2.63, 27.92], [1.46, 1.18, 26.22], [0.01, 2.63, 24.5], [1.46, 1.18, 22.8], [0.01, 2.63, 21.11], [1.46, 1.18, 19.44]], "relaxed_positions_A": [[1.45, 1.45, 7.36], [0.0, 0.0, 7.11], [0.0, 2.9, 9.16], [1.45, 1.45, 9.27], [1.45, 1.45, 11.31], [0.0, 0.0, 11.31], [0.01, 2.9, 13.3], [1.45, 1.45, 13.38], [1.45, 1.45, 15.49], [-0.0, 2.9, 15.41], [0.0, 2.9, 17.37], [1.45, 1.45, 17.55], [0.01, 2.9, 31.43], [1.46, 1.45, 29.78], [0.02, 2.9, 28.06], [1.46, 1.45, 26.36], [0.01, 2.9, 24.64], [1.46, 1.45, 22.91], [0.01, 2.9, 21.17], [1.46, 1.45, 19.48]], "largest_force_eV_per_A": 0.052}, "notes_on_the_results": {"warnings": ["The calculated cell of CuAu differs in shape from its measured one by over 5%, so the fit and the strains may not be the real crystal's."]}, "run_times": ["structure search with the learned potential PET-MAD and D3 (20 atoms): 111 s on 16 vCPUs (AMD EPYC).", "r²SCAN+rVV10 relaxation of a slab in our DFT code, 3 runs (8 to 20 atoms): 9 to 139 s each on 16 vCPUs (AMD EPYC).", "r²SCAN+rVV10 single point of a slab in our DFT code, 3 runs (8 to 20 atoms): 13 to 42 s each on 16 vCPUs (AMD EPYC)."]}